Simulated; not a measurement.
{"formula": "Tb5CoSb2", "space_group": "Pnma", "property": "a calculation that gave no result", "of": {"calculation": "a calculation of field gradients", "settings": {"element": "Sb", "spin_orbit": false}}, "method": {"name": "a calculation of field gradients, for the crystal as relaxed in r²SCAN+rVV10", "program": "our DFT code"}, "notes": ["The remaining notes are on the crystal's structure and ground state.", "Tb is calculated as trivalent, with its 4f electrons held in the core, so their moment and levels are left out. Its PAW file is pslibrary's, regenerated with an added f projector that was set by agreement with VASP.", "r²SCAN+rVV10 can give a metal moments that are too large, or that the real one lacks, and can choose the wrong order."], "structure": {"cell": {"a": 12.129, "b": 8.737, "c": 7.872}, "sites": [["Tb", "4c", 0.0021, 0.25, 0.0447], ["Tb", "4c", 0.1956, 0.25, 0.6249], ["Tb", "4c", 0.2964, 0.25, 0.1549], ["Tb", "8d", 0.0645, 0.535, 0.3208], ["Co", "4c", 0.0106, 0.25, 0.4346], ["Sb", "8d", 0.1729, 0.0075, 0.9288]], "relaxed_in": "r²SCAN+rVV10", "starting_structure": "a calculated one from the Materials Project"}, "ground_state": {"method": "r²SCAN+rVV10", "program": "our DFT code", "energy_above_hull_meV_per_atom": 0, "magnetic_order_without_4f_moments": "antiferromagnetic"}, "notes_on_the_results": {"notes": ["The electrons settled in another state when they were calculated again."]}, "run_times": {"this_calculation": ["Our DFT code, r²SCAN+rVV10 single point with electric field gradients (32 atoms, 72 k-points, spin-polarised): 9.1 min on 32 vCPUs (AMD EPYC).", "Our DFT code, r²SCAN+rVV10 single point with electric field gradients, 2 runs (32 atoms, 72 k-points, spin-polarised): 14 to 16 min each on 16 vCPUs (AMD EPYC).", "Together these used 13 vCPU-hours."]}}